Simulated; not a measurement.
{"formula": "Mn2In2O7", "space_group": "Fd-3m", "property": "Raman spectrum", "method": {"name": "harmonic modes at Γ, from force constants by displacements in r²SCAN+U, and Raman tensors by perturbation theory in PBEsol, with Placzek's formula for a powder's areas at 532 nm and 300 K, off resonance", "program": "The DFT code, with our own scripts for the modes, their symmetries and their areas", "known_error": "In our tests on 11 magnets with a gap, ten of them with a U, half of 62 measured Raman lines were met within 1.2%, and nine in ten within 3.8%."}, "notes": ["Strongest means of largest area. Widths aren't calculated, and a narrow line may stand taller.", "At third order the DFT code takes a magnet only in a GGA without a U, whose gap is usually far too narrow, and the response may then be several times too large. So the lines' areas, the permittivity and any longitudinal frequency are unsettled, and nothing that rests on them counts as a value.", "Only a few kinds of bond are examined in naming a mode's motion, so it may also stretch others.", "Scattering by magnons is left out.", "The remaining notes are on the crystal's structure and ground state.", "In our tests on oxides, the gap in r²SCAN with a U missed measured ones by 0.5 eV on average, and was about as often too wide as too narrow.", "r²SCAN+U can choose the wrong magnetic order, or give one to a crystal that really has none."], "caution": "Some of these results are doubtful; see the notes after them.", "values": {"lines_allowed_by_symmetry": 6, "strongest_line_cm-1": null, "strongest_line_percent_of_area": null, "strongest_line_efficiency_1e-9_per_cm_per_sr": null, "total_efficiency_1e-9_per_cm_per_sr": null, "lines": [{"frequency_cm-1": 298, "symmetry": "T2g", "area_percent_of_strongest": null, "kinetic_energy_and_motion": "O 100%"}, {"frequency_cm-1": 351, "symmetry": "Eg", "area_percent_of_strongest": null, "kinetic_energy_and_motion": "O 100%"}, {"frequency_cm-1": 427, "symmetry": "T2g", "area_percent_of_strongest": null, "kinetic_energy_and_motion": "O 100%"}, {"frequency_cm-1": 507, "symmetry": "A1g", "area_percent_of_strongest": null, "kinetic_energy_and_motion": "O 100%"}, {"frequency_cm-1": 550, "symmetry": "T2g", "area_percent_of_strongest": null, "kinetic_energy_and_motion": "O 100%"}, {"frequency_cm-1": 751, "symmetry": "T2g", "area_percent_of_strongest": null, "kinetic_energy_and_motion": "O 100%; stretches Mn–O"}], "optical_modes_by_where_symmetry_allows_them": {"Raman": "A1g + Eg + 4T2g", "infrared": "7T1u", "neither Raman nor infrared": "3A2u + 3Eu + 2T1g + 4T2u"}, "mean_electronic_permittivity_in_PBEsol": null}, "structure": {"origin_choice": 2, "cell": {"a": 9.734}, "sites": [["Mn", "16c", 0, 0, 0], ["In", "16d", 0.5, 0.5, 0.5], ["O", "8b", 0.375, 0.375, 0.375], ["O", "48f", 0.3309, 0.125, 0.125]], "relaxed_in": "r²SCAN+U (U = 1.7 eV on Mn)", "starting_structure": "a calculated one from the Materials Project"}, "ground_state": {"method": "r²SCAN+U", "program": "dft", "energy_above_hull_meV_per_atom": 0, "magnetic_order": "ferromagnetic"}, "notes_on_the_results": {"notes": ["By the unsettled areas, the line of largest area, at 298 cm⁻¹ and of symmetry T2g, has an efficiency of 1757 × 10⁻⁹ per cm and steradian, and 74% of the area of all the lines. Together, they have 2378 × 10⁻⁹ per cm and steradian.", "For the three strongest lines by the unsettled areas, the sites with at least 15% of the kinetic energy are: O2 (99%) in the T2g line at 298 cm⁻¹; O2 (100%) in the Eg line at 351 cm⁻¹; O2 (100%) in the A1g line at 507 cm⁻¹. An element's sites are numbered in the structure's order.", "With a least direct gap of only 1.17 eV in PBEsol, the Raman strengths are rough, and in our test a gap of 1.2 eV gave ZnO the wrong strongest line. They grow fast as a gap narrows, so any error in the gap shows in them, and a laser of 2.33 eV that is near the real gap, or above it, gives other strengths, by resonance.", "A separate calculation of its harmonic spectrum, by frozen waves, found no imaginary mode at its own wavevectors.", "The remaining notes are on the crystal's structure and ground state.", "The gap depends on the magnetic order: on the k-points of the final runs in r²SCAN+U, an order with opposed spins at +12.9 meV per Mn has a gap about 0.4 eV wider than the given order's."]}, "run_times": {"this_property": ["r²SCAN+U finite-difference Γ-point phonons with their ground state (22 atoms, 4×4×4 k-mesh, spin-polarised): 19 s on one H100 GPU.", "PBEsol single point, 3 runs (22 atoms, spin-polarised): from 10 s (4×4×4 k-mesh) to 17 s (6×6×6 k-mesh) on 4 vCPUs (AMD EPYC), summing to 38 s.", "PBEsol DFPT Raman tensors and χ⁽²⁾ with their ground state (22 atoms, 4×4×4 k-mesh, 8×8×8 k-mesh for the field's response in a reduced basis, spin-polarised): 62 min on 16 vCPUs (AMD EPYC).", "PBEsol single point with band energies (22 atoms, 6×6×6 k-mesh, bands at 29 k-points, spin-polarised): 10 s on 16 vCPUs (AMD EPYC).", "PBEsol single point with band energies (22 atoms, 6×6×6 k-mesh, bands at 2 k-points, spin-polarised): 15 s on 4 vCPUs (AMD EPYC).", "Together these used 17 vCPU-hours and 19 s of an H100."]}}